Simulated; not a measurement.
{"formula": "Mg2TeSe", "space_group": "Cm", "property": "point defect", "of": {"defect": "F on Te's site", "site": ["Te", "2a", 0.4294, 0, 0.7971]}, "method": {"name": "r²SCAN+rVV10 supercell at one k-point, searched from several starting structures in PBEsol, corrected for its size, and set against HSE06's band edges", "program": "VASP 6.6.1, with our DFT code for the band edges and the permittivity, and pydefect 0.10.1 for the correction"}, "notes": ["Charges from +1 to −1 were calculated, in a supercell of 48 atoms whose images lie 11.5 Å apart. There, at one mean-value k-point, away from Γ, VASP relaxed twelve defect structures with PBEsol, and then, with r²SCAN+rVV10, the best at each charge that the defect held. A relaxation stops, often at its first step in the second functional, once it is predicted to gain under 4 meV more in the first or 8 meV in the second, and that gain is counted. One that runs out of steps may have up to 50 meV left. The size correction (after Kumagai and Oba) uses a static permittivity of 7.0 to 7.1 by axis. Of two sites it is on the one that is lowest at a charge of +1, by 0.03 eV in PBEsol. Its other charges were started only there, and on another site its levels may differ.", "The remaining notes are on the crystal's structure and ground state.", "The gap in r²SCAN+rVV10 is typically 20 to 30% too narrow, by our tests.", "With spin–orbit coupling a gap in r²SCAN+rVV10 is usually too narrow, so it needn't be nearer the real one than the gap without."], "caution": "Some of these results are doubtful; see the notes after them.", "structure": {"cell": {"a": 14.476, "b": 4.377, "c": 7.567, "beta": 100.3}, "sites": [["Mg", "2a", 0, 0, 0], ["Mg", "2a", 0.2345, 0, 0.7426], ["Mg", "2a", 0.4795, 0, 0.4596], ["Mg", "2a", 0.7451, 0, 0.2121], ["Te", "2a", 0.4294, 0, 0.7971], ["Te", "2a", 0.6741, 0, 0.5307], ["Se", "2a", 0.1814, 0, 0.0488], ["Se", "2a", 0.9257, 0, 0.2862]], "relaxed_in": "r²SCAN+rVV10", "starting_structure": "a calculated one from the Alexandria database"}, "values": {"host_band_gap_eV": 3.01, "stable_charges": [1, 0, -1], "transition_levels": [{"charges": "+1/0", "above_valence_band_eV": 2.29, "below_conduction_band_eV": 0.72}, {"charges": "0/-1", "above_valence_band_eV": 2.52, "below_conduction_band_eV": 0.49}], "formation_energy_with_fermi_level_at_valence_band_top_eV": {"+1": -0.23, "0": 2.06, "-1": 4.59}, "formation_energy_with_fermi_level_in_mid_gap_eV": 1.28, "growth_for_these_energies": {"favours_the_defect": "most", "chemical_potentials_from_elements_at_0_K_eV": {"F": -5.81, "Te": -2.06}, "in_equilibrium_with": ["the phases into which the crystal would decompose, in its place", "elemental Mg", "solid MgTe from the Materials Project", "solid MgF₂ from the Materials Project"]}, "unpaired_electrons": {"+1": 0, "0": 1, "-1": 0}, "capture_of_a_carrier": {"charge_before": 0, "captures": "hole", "zero_phonon_line_eV": 2.29, "relaxation_energy_eV": 1.17, "mean_phonon_energy_meV": 22, "huang_rhys_factor": 53.9, "classical_barrier_to_nonradiative_capture_eV": 0.26, "emission_peak_if_radiative_eV": 1.12, "emission_width_at_300_K_eV": 0.6}}, "ground_state": {"method": "r²SCAN+rVV10", "program": "our DFT code", "energy_above_hull_meV_per_atom": 26, "magnetic_order": "none"}, "notes_on_the_results": {"notes": ["Aligned by the mean electrostatic potential, HSE06's valence-band top lies 0.29 eV below r²SCAN+rVV10's, and its conduction-band bottom 0.01 eV above r²SCAN+rVV10's, whose gap is 2.72 eV with the supercell's settings. These values leave out spin–orbit coupling, which narrows the ground state's gap by 0.10 eV. Unless it is said below, a deep level stays put while those edges move, so its depth changes by that edge's shift.", "At a charge of +1, it has 2 Mg at 1.92 Å, where Te had 4 Mg at 2.77 Å (of which 2 Mg are now 4.15 to 4.33 Å away), and lies 1.1 Å off the site, and one Mg atom has moved 0.8 Å away from the defect's site. At a charge of 0, with one unpaired electron and 40% of the atoms' spin on two Mg, it has 2 Mg at 1.91 Å, where Te had 4 Mg at 2.77 Å (of which 2 Mg are now 3.50 to 3.57 Å away), and lies 1.3 Å off the site. At a charge of −1, it has 2 Mg at 1.87 to 1.91 Å, where Te had 4 Mg at 2.77 Å (of which 2 Mg are now 3.46 Å away), and lies 1.5 Å off the site, and 3 Mg atoms have moved 0.6 to 0.7 Å towards the defect's site.", "These energies put the crystal 26 meV per atom above its competing phases of other formulas, which is within the functional's error, so it is taken as level with them, which narrows the chemical potentials' range or fixes them.", "At a charge of 0 the defect can capture a hole from the valence-band top, which frees 2.29 eV. The atoms then move, by 8.0 amu^½ Å in mass-weighted distance, and give 1.17 eV to phonons, so the emission peaks at 1.12 eV. Of that relaxation, 0.14 eV is the correction for the cell's size, mostly for the ions' polarisation beyond it. The motion and its forces are only those within the cell. By the forces that set off that motion, the phonons' mean energy is 22 meV, and so the Huang–Rhys factor is 54. That makes the band 0.38 eV wide at half its height in the cold, and 0.60 eV at 300 K. The two states' parabolas cross 0.26 eV up, which is the classical barrier to capture without light. Any error in HSE06's gap passes into these energies. Stiff modes rule the phonons' mean energy, so the Huang–Rhys factor is a lower bound. In our tests in GaN, this method's emission peaks were 0.15 to 0.9 eV too low.", "F₂ is taken as no richer than at 1000 K and 1 bar, and all else is at 0 K. With the Fermi level less than 0.23 eV above the valence-band top its energy is below zero, so it would form until it had pushed the Fermi level back.", "The charge 0 is stable by only 0.12 eV, which is within this method's error, so it may not be stable at all. Only the nearest neighbours are listed, so longer bonds may be left out. HSE06 often makes so wide a gap too narrow, by a few tenths of an eV or, in the widest, by over 2 eV, so levels may lie further from one edge or both than is given, and one just inside the true gap may be missed. The edges' error also passes into the formation energies of charged states, and of those with a shallow or localised carrier.", "Another form of this crystal is 3 meV per atom lower, so this one may be unstable to a distortion that this supercell can't hold."], "on_the_method": {"known_error": "Twenty donors' levels were 0.15 eV from measured ones on average, but the seven deeper than 0.1 eV were 0.4 off and the worst 1.4; formation energies were 0.5 eV off for Schottky and Frenkel pairs, nearly all in halides, and a like calculation of neutral oxygen vacancies was 0.8 eV off."}}, "run_times": {"this_property": ["Our DFT code, r²SCAN single point, 2 runs (8 atoms): 9 s (48 k-points) and 21 s (160 k-points) on 4 vCPUs (AMD EPYC).", "Our DFT code, r²SCAN single point with band energies, 3 runs (8 atoms, 48 k-points): from 12 s (bands at 16 k-points) to 26 s (bands at 97 k-points) on 4 vCPUs (AMD EPYC), summing to 50 s.", "Our DFT code, HSE06 single point with band energies (8 atoms, 48 k-points, bands at 1 k-point): 46 s on 16 vCPUs (AMD EPYC).", "Our DFT code, r²SCAN single point with band energies (8 atoms, 80 k-points, bands at 4 k-points): 24 s on 4 vCPUs (Intel Xeon).", "Our DFT code, r²SCAN DFPT Γ-point phonons, permittivity and Born charges with their ground state (8 atoms, 72 k-points, further k-points of its own for the field's response): 55 s on 16 vCPUs (Intel Xeon).", "pydefect, finite-size charge corrections, 13 runs: 2 to 3 s each on 4 vCPUs (AMD EPYC), summing to 27 s.", "Its runs, timed or not, include those on the perfect crystal, and any on an element, but not those behind its hull of competing phases."]}}